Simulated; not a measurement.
{"formula": "LaMnGa3", "space_group": "Pm-3m", "property": "magnetic ordering temperature, exchange couplings and magnons", "method": {"name": "r²SCAN linear response, with a classical Monte Carlo", "program": "The DFT code and UppASD 6.0.2"}, "notes": ["The spins are turned slightly, with all the electrons free to relax, and the energy is mapped on E = −Σ J e·e over pairs of unit vectors, so a positive J favours parallel spins.", "The Curie–Weiss temperature is much rougher than an ordering temperature, and can have the wrong sign where couplings compete.", "A coupling's neighbours are the number of such pairs that an atom of its first site has, on average.", "The remaining notes are on the crystal's structure and ground state.", "r²SCAN can give a metal moments that are too large, or that the real one lacks, and can choose the wrong order."], "caution": "Some of these results are doubtful; see the notes after them.", "structure": {"cell": {"a": 4.673}, "sites": [["La", "1a", 0, 0, 0], ["Mn", "1b", 0.5, 0.5, 0.5], ["Ga", "3c", 0, 0.5, 0.5]], "relaxed_in": "r²SCAN", "starting_structure": "a calculated one from the Alexandria database"}, "values": {"neel_temperature_K": 961, "mean_field_temperature_K": 1240, "curie_weiss_temperature_K": -845, "model_keeps_the_order": true, "magnon_bandwidth_meV": 355, "fastest_magnon_speed_km_per_s": 130, "mean_spins_with_what_they_induce_μB": {"Mn": 1.97}, "chief_couplings": [{"pair": "Mn–Mn", "distance_Å": 4.67, "neighbours": 6, "spins": "opposed", "J_meV": -42.3}, {"pair": "Mn–Mn", "distance_Å": 6.61, "neighbours": 12, "spins": "parallel", "J_meV": 6.1}, {"pair": "Mn–Mn", "distance_Å": 10.45, "neighbours": 24, "spins": "opposed", "J_meV": -0.8}]}, "ground_state": {"method": "r²SCAN", "program": "dft", "energy_above_hull_meV_per_atom": 126, "magnetic_order": "antiferromagnetic"}, "notes_on_the_results": {"notes": ["In this calculation it is a metal.", "All of one atom's couplings add up to: Mn +321 meV. In such a sum each counts as positive where it favours this order. The model fades them out between 12 and 24 Å, and each sum is of the faded ones, though the chief couplings are given whole. In the model, parallel spins lie 270 meV per spin above this order, with the structure held.", "In the model this order is stable against every small turn, so no spiral, canting or other order lies lower.", "The magnons are from linear spin-wave theory without anisotropy. The higher magnons would be broadened by the electrons' spin flips.", "The response is on a k-mesh of 432 points, with a smearing of 0.1 eV.", "A metal's distant couplings converge slowly. In our test on 142 metals of up to 16 atoms, by the force theorem, a k-mesh 1.5 times as fine, with the couplings faded out by 36 Å, changed the mean-field temperature by a median 1%. It changed those stiffnesses and magnon speeds that we would give as values by a median 3%, and one in ten by over 14%, and it reversed the order's stability against small turns in 9 of the metals."]}, "run_times": {"this_property": ["r²SCAN single point (10 atoms, 4×4×4 k-mesh, spin-polarised, light settings): 11 s on 4 vCPUs (Intel Xeon).", "r²SCAN single point with exchange couplings (10 atoms, 432 k-points, spin-polarised): 35 min on 4 vCPUs (Intel Xeon).", "UppASD, classical Heisenberg Monte Carlo temperature scan with the model's ground state and spin waves (2 spins and 586 couplings per cell, supercells of some thousands of spins): 6.0 min on 2 vCPUs (AMD EPYC).", "Together these used 2.5 vCPU-hours."]}}